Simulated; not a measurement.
{"formula": "GaIrSe3", "space_group": "Pnma", "property": "relaxed structure and formation energy", "method": {"name": "r²SCAN", "program": "dft", "known_error": "On compounds other than oxides and halides in our tests, it missed measured formation enthalpies by 0.06 eV per atom and volumes by 1.6% on average. Its competing phases and elements may have used any of our builds. Put on one zero, their energies agreed within 0.13 meV per atom in nine of ten, but about one magnetic run in fifty ended in another state."}, "notes": ["A learned potential took the relaxation's first steps, and DFT finished it. No distortion of lower symmetry was looked for, except any that an order of spins or orbitals brings, so the crystal may be unstable against one.", "The values with spin–orbit coupling rest on a further run, with no atom moved. All the others leave it out.", "The hull is built from a list of measured and predicted phases of these elements, in the same method. Most of those were relaxed by a learned potential and then loosely by DFT, which in a few left the potential's cell as it was.", "In our tests the cohesive energies of 22 transition metals missed by 0.4 eV per atom on average, and a compound carries its elements' errors in proportion.", "A label such as Se1 counts that element's sites, in the structure's order.", "The formation energy is relative to α-Ga, fcc Ir and trigonal Se.", "Our list of phases has no other structure of this formula, so none was compared.", "The gap in r²SCAN is typically 20 to 30% too narrow, by our tests."], "structure": {"cell": {"a": 10.218, "b": 3.805, "c": 12.641}, "sites": [["Ga", "4c", 0.2481, 0.25, 0.2077], ["Ir", "4c", 0.4035, 0.25, 0.8945], ["Se", "4c", 0.2605, 0.25, 0.3979], ["Se", "4c", 0.3981, 0.25, 0.6947], ["Se", "4c", 0.4392, 0.25, 0.0905]], "relaxed_in": "r²SCAN", "before_relaxation": {"source": "a guess, made by putting other elements into another crystal's structure, and relaxing or resizing it with learned potentials", "space_group": "Pnma", "cell": {"a": 10.203, "b": 3.804, "c": 12.56}, "sites": [["Ga", "4c", 0.2466, 0.25, 0.2077], ["Ir", "4c", 0.4029, 0.25, 0.8945], ["Se", "4c", 0.2648, 0.25, 0.3985], ["Se", "4c", 0.3993, 0.25, 0.6905], ["Se", "4c", 0.4381, 0.25, 0.0912]]}}, "values": {"formation_energy_eV_per_atom": -0.542, "energy_above_hull_meV_per_atom": 0, "cohesive_energy_eV_per_atom": 4.05, "band_gap_eV": 1.6, "gap_is_direct": false, "least_direct_gap_eV": 1.63, "density_g_per_cm3": 6.74, "volume_Å3_per_atom": 24.58, "magnetic_order": "none", "formation_energy_with_spin_orbit_eV_per_atom": -0.539, "band_gap_with_spin_orbit_eV": 1.52, "least_direct_gap_with_spin_orbit_eV": 1.55, "dimensions_of_bonding": 3, "is_polar": false, "nearest_neighbours_Å": {"Ga–Se": 2.41, "Ir–Se": 2.5}, "neighbours": {"Ga": "4 Se (1 at 2.41, 2 at 2.42 and 1 at 2.45 Å) [GaSe₄ tetrahedron, angles 96 to 124°]", "Ir": "6 Se (3 at 2.50, 1 at 2.53 and 2 at 2.54 Å) [IrSe₆ octahedron, angles 80 to 99°]", "Se1": "1 Ga at 2.41 Å and 2 Ir at 2.54 Å", "Se2": "2 Ga at 2.42 Å and 1 Ir at 2.53 Å", "Se3": "1 Ga at 2.45 Å and 3 Ir at 2.50 Å"}, "shortest_distances_of_other_pairs_Å": {"Ga–Ir": 3.41, "Ga–Ga": 3.81, "Ir–Ir": 3.81}, "lowest_mixture_of_other_formulas": [{"formula": "IrSe2", "space_group": "Pnma", "share_of_atoms": 0.514, "formation_energy_eV_per_atom": -0.416, "structure_is_from": "the Materials Project"}, {"formula": "Ga2Se3", "space_group": "Cc", "share_of_atoms": 0.429, "formation_energy_eV_per_atom": -0.704, "structure_is_from": "the Materials Project"}, {"formula": "IrGa", "space_group": "C2/m", "share_of_atoms": 0.057, "formation_energy_eV_per_atom": -0.441, "structure_is_by_analogy": true}], "energy_above_that_mixture_meV_per_atom": -1}, "notes_on_the_results": {"notes": ["Through its 4 Se, Ga shares edges with 2 Ir, and corners with 2 Ga (Ga–Se–Ga 103°) and 3 Ir. Through its 6 Se, Ir shares edges with 2 Ga and 4 Ir, and corners with 3 Ga.", "The IrGa in the mixture lies 11 meV per atom below a measured form, which is in space group Pm-3m (COD 1523837).", "The relaxed crystal is itself among the listed phases, one built by analogy with a form of GaRhSe₃.", "No moments survive from a start with parallel spins.", "The band gap is indirect, from a point near k = (0, 0.05, 0) to a point near k = (0, 0.47, 0). The least direct gap lies at Γ. Here k is in the reciprocal axes of the conventional cell."]}, "run_times": {"relaxation_and_ground_state": ["The learned potential PET-MAD, first guess at the structure, which DFT may not use (20 atoms): 11 s on 4 vCPUs (AMD EPYC).", "r²SCAN single point, 3 runs (20 atoms): from 14 s (12 k-points) to 38 s (84 k-points) on 4 vCPUs (AMD EPYC), summing to 80 s.", "r²SCAN relaxation (20 atoms, 20 k-points, 7 steps): 15 s on 16 vCPUs (AMD EPYC).", "r²SCAN single point with band energies, 3 runs (20 atoms, 20 k-points): from 11 s (bands at 24 k-points) to 23 s (bands at 63 k-points) on 16 vCPUs (AMD EPYC), summing to 47 s.", "r²SCAN+SOC single point with band energies (20 atoms, 12 k-points, bands at 14 k-points): 28 s on 16 vCPUs (AMD EPYC).", "Together these used 30 vCPU-minutes."]}}